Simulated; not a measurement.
{"formula": "Sc8As3PTe4", "space_group": "R-3m", "property": "plasma frequency and Fermi velocity", "method": {"name": "r²SCAN", "program": "The DFT code and BoltzTraP2 26.3.1", "known_error": "In our tests on 28 metals, its plasma frequencies missed the measured ones by 13% in the median and were mostly too high, most of all in the magnets Fe and FeSn, at 1.7 and 2.6 times the measured."}, "notes": ["BoltzTraP2 interpolated the bands from 3281 irreducible k-points. The sums over the Fermi surface are at 300 K, without spin–orbit coupling. The plasma frequency is Drude's, unscreened. All electrons are taken to have one mean free path λ, which isn't calculated. Correlations that make electrons heavier are left out."], "values": {"plasma_frequency_eV": 3.44, "rms_fermi_velocity_1e5_m_per_s": 4.66, "resistivity_times_mean_free_path_1e-16_ohm_m2": 20.3, "lowest_plasma_frequency_eV": 2.3, "highest_plasma_frequency_eV": 3.88, "resistivity_times_mean_free_path_along_best_axis_1e-16_ohm_m2": 16.0, "resistivity_times_mean_free_path_along_worst_axis_1e-16_ohm_m2": 43.8}, "structure": {"cell": {"a": 7.924, "c": 20.021}, "sites": [["Sc", "6c", 0, 0, 0.2379], ["Sc", "18h", 0.1632, 0.8368, 0.5702], ["As", "9d", 0.5, 0, 0.5], ["P", "3b", 0, 0, 0.5], ["Te", "3a", 0, 0, 0], ["Te", "9e", 0.5, 0, 0]], "relaxed_in": "r²SCAN", "starting_structure": "a calculated one from the Alexandria database"}, "ground_state": {"method": "r²SCAN", "program": "dft", "energy_above_hull_meV_per_atom": 38, "magnetic_order": "none"}, "notes_on_the_results": {"notes": ["The plasma frequency is 3.88 eV in the ab plane and 2.30 along c, with a root mean square of 3.44. On their own k-mesh, these sums have 0.47 states per eV and atom at the Fermi level.", "The resistivity times λ is 16.0 × 10⁻¹⁶ Ω m² in the ab plane and 43.8 along c, with a harmonic mean of 20.3."]}, "run_times": {"this_property": ["r²SCAN single point with band energies, 13 runs (16 atoms, 5×5×5 k-mesh): from 9 s (bands at 32 k-points) to 92 s (bands at 1,156 k-points) on 16 vCPUs, summing to 10 min.", "BoltzTraP2, band interpolation and Boltzmann transport, 5 runs (16 atoms, 6 bands): from 2 s (189 irreducible k-points) to 9 s (1,156 irreducible k-points) on 4 vCPUs, summing to 20 s.", "BoltzTraP2, band interpolation and Boltzmann transport (16 atoms, 6 bands, 3,281 irreducible k-points): 43 s on 32 vCPUs (AMD EPYC).", "Together these used 3.1 vCPU-hours."]}}